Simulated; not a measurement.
{"formula": "FrLa(SeO4)2", "space_group": "P-3", "property": "electric field gradients and quadrupole couplings", "method": {"name": "r²SCAN", "program": "dft", "known_error": "In our tests on 74 crystals, 83 quadrupole couplings of various elements lay typically 10% from the measured ones, and within 25% four times in five, though small ones can be far off."}, "notes": ["The gradients are for atoms at rest. Vzz is the tensor's principal value of largest size. A coupling is the size of eQVzz/h, for the isotope's tabulated quadrupole moment Q (Stone, IAEA, INDC(NDS)-0833, 2021). A site's number counts its element's sites in the structure's order.", "We haven't compared a gradient at Fr with measurement, so the known error doesn't cover it.", "The values leave out spin–orbit coupling.", "The remaining notes are on the crystal's structure and ground state.", "Nearly all the compounds of Fr from which the hull is built are copies of like elements' compounds, so a missing competing phase is likelier than usual.", "The gap in r²SCAN is typically 20 to 30% too narrow, by our tests."], "structure": {"cell": {"a": 5.655, "c": 9.215}, "sites": [["Fr", "1a", 0, 0, 0], ["La", "1b", 0, 0, 0.5], ["Se", "2d", "1/3", "2/3", 0.2737], ["O", "2d", "1/3", "2/3", 0.0983], ["O", "6g", 0.0946, 0.369, 0.338]], "relaxed_in": "r²SCAN", "starting_structure": "a guess, made by putting other elements into another crystal's structure, with its cell estimated from like compounds, by learned potentials and a fit to DFT's volumes"}, "values": {"sites": {"Fr": {"Vzz_1e21_V_per_m2": 12.5, "asymmetry": 0.0}, "La": {"Vzz_1e21_V_per_m2": -6.55, "asymmetry": 0.0, "Vzz_axis": "along c", "isotope": "139La", "quadrupole_coupling_size_MHz": 32.6, "highest_NQR_line_MHz": 6.99}, "Se": {"Vzz_1e21_V_per_m2": -5.89, "asymmetry": 0.0}, "O1": {"Vzz_1e21_V_per_m2": 18.1, "asymmetry": 0.0, "isotope": "17O", "quadrupole_coupling_size_MHz": 11.2, "highest_NQR_line_MHz": 3.36}, "O2": {"Vzz_1e21_V_per_m2": 16.6, "asymmetry": 0.01, "isotope": "17O", "quadrupole_coupling_size_MHz": 10.3, "highest_NQR_line_MHz": 3.08}}}, "ground_state": {"method": "r²SCAN", "program": "dft", "energy_above_hull_meV_per_atom": 0, "magnetic_order": "none"}, "run_times": {"this_property": ["r²SCAN single point with electric field gradients (12 atoms, 196 k-points): 28 s on 4 vCPUs (Intel Xeon)."]}}